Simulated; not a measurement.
{"formula": "Sc2Br3Cl", "space_group": "C2/m", "property": "orbital make-up of the electronic states", "method": {"name": "r²SCAN+rVV10, with Löwdin's projections of the states", "program": "our DFT code", "known_error": "In our tests on 61 crystals, our DFT code and VASP agreed within 0.05 eV on a centre and 1 point on a share nine times in ten, but another choice of orbitals often changes a share by 10 to 60% of itself, and typically moves a centre by 0.1 eV, or by 0.3 for an early metal's d and 0.7 for a metal's p."}, "notes": ["Our DFT code projects the states on free atoms' orbitals, made orthogonal by Löwdin's method, and our own script averages over energy, so counts and shares are approximate.", "A shell's centre is the mean energy of the middle 80% of its filled states, over all its element's atoms, and its marks are the means around their 10% and 90% points. Its count includes its share of the bonds, so a formally empty shell has one too.", "Energies are from the valence-band top, and states are counted down to −17 eV. A shell may have gaps between its marks, so its centre is a mean and needn't be a level. Weight in a distant band can pull a mark far out, and the centre too.", "The shares of the highest filled and the lowest empty state are means over any states that are degenerate with them. Those within 0.3 eV can differ, since a flatter band nearby can outweigh that state.", "The rest of the states lies in shells that aren't named, such as most elements' outer s, or in no orbital, as between the atoms. Most metals' empty p shells aren't projected on, so their neighbours' counts and shares take in part of that weight.", "The d shell of Sc is wide enough to take in part of the neighbours' states, so its weight in the filled states can be too high.", "These states are calculated without spin–orbit coupling, which would split Br 4p.", "The remaining notes are on the crystal's structure and ground state.", "Without a U, the gap in r²SCAN+rVV10 of a compound with moments on an open d shell can be several times too narrow.", "r²SCAN+rVV10 can choose the wrong magnetic order, or give one to a crystal that really has none."], "structure": {"cell": {"a": 15.229, "b": 3.678, "c": 12.675, "beta": 119.17}, "sites": [["Sc", "4i", 0.2468, 0, 0.1049], ["Sc", "4i", 0.2495, 0, 0.6053], ["Br", "4i", 0.133, 0, 0.2252], ["Br", "4i", 0.3925, 0, 0.5346], ["Br", "4i", 0.3923, 0, 0.0415], ["Cl", "4i", 0.1527, 0, 0.7353]], "relaxed_in": "r²SCAN+rVV10", "starting_structure": "a calculated one from the Alexandria database"}, "values": {"filled_shells": {"Sc 3d": {"electrons_per_atom": 1.7, "centre_eV": -2.82, "lower_mark_eV": -6.2, "upper_mark_eV": -0.2}, "Br 4p": {"electrons_per_atom": 5.4, "centre_eV": -5.0, "lower_mark_eV": -6.4, "upper_mark_eV": -4.0}, "Cl 3p": {"electrons_per_atom": 5.5, "centre_eV": -5.68, "lower_mark_eV": -6.6, "upper_mark_eV": -4.4}}, "shares_within_0.3_eV_of_the_valence_band_top_percent": {"Sc 3d": 82, "Br 4p": 10, "Cl 3p": 2, "the rest": 6}, "shares_within_0.3_eV_of_the_conduction_band_bottom_percent": {"Sc 3d": 91, "Br 4p": 4, "Cl 3p": 2, "the rest": 3}, "shares_of_the_highest_filled_state_percent": {"Sc 3d": 79, "Br 4p": 10, "Cl 3p": 4, "the rest": 7}, "shares_of_the_lowest_empty_state_percent": {"Sc 3d": 93, "Br 4p": 4, "Cl 3p": 1, "the rest": 3}}, "ground_state": {"method": "r²SCAN+rVV10", "program": "our DFT code", "energy_above_hull_meV_per_atom": 15, "magnetic_order": "ferrimagnetic"}, "notes_on_the_results": {"notes": ["The remaining notes are on the crystal's structure and ground state.", "Its opposed Sc moments are equal, as in an antiferromagnet, and it counts as ferrimagnetic only because no symmetry relates their sites."]}, "run_times": {"this_property": ["Our DFT code, r²SCAN+rVV10 single point with density of states (12 atoms, 8×8×8 k-mesh, 16×16×16 k-mesh for the density of states, spin-polarised): 8.9 min on 16 vCPUs (Intel Xeon)."]}}